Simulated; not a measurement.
{"formula": "NaBa3BiO6", "space_group": "R-3c", "property": "dielectric response", "method": {"name": "r²SCAN perturbation theory, at 0 K", "program": "dft", "known_error": "In our tests of r²SCAN on salts of Pb or Bi, without spin–orbit coupling, the static permittivity was typically 17% from the measured one and up to 68% (12 crystals), and no electronic permittivity under 10 was compared with a measurement."}, "notes": ["The indices and the reflectance, at normal incidence, hold well below the gap and above the vibrations, and the polarisability is by Clausius and Mossotti's relation. A single permittivity is a mean over directions, and the single index and the reflectance follow from the mean electronic permittivity. The principal indices are listed lowest first, and the birefringence is their spread.", "Tensors have x along a and y in the plane of a and b, and a Born tensor is that of the atom at its site's listed position, with a row for each direction of the field.", "The listed frequencies are harmonic, at Γ and transverse, with each degenerate set given once. Stability away from Γ wasn't calculated.", "The remaining notes are on the crystal's structure and ground state.", "The gap in r²SCAN is typically 20 to 30% too narrow, by our tests."], "structure": {"cell": {"a": 10.432, "c": 12.121}, "sites": [["Na", "6a", 0, 0, 0.25], ["Ba", "18e", 0.3504, 0, 0.25], ["Bi", "6b", 0, 0, 0], ["O", "36f", 0.0214, 0.1753, 0.3972]], "relaxed_in": "r²SCAN", "starting_structure": "a calculated one from the Materials Project"}, "values": {"static_permittivity": 15.2, "electronic_permittivity": 3.96, "ionic_permittivity": 11.2, "refractive_index": 1.99, "principal_refractive_indices": [1.963, 2.002, 2.002], "birefringence": 0.039, "reflectance_below_the_gap": 0.109, "electronic_polarisability_Å3_per_formula_unit": 22.6, "static_permittivity_tensor": [[16.4, 0, 0], [0, 16.4, 0], [0, 0, 12.8]], "electronic_permittivity_tensor": [[4.01, 0, 0], [0, 4.01, 0], [0, 0, 3.85]], "born_charges_e": [{"site": "Na", "mean": 1.02, "tensor": [[0.86, 0, 0], [0, 0.86, 0], [0, 0, 1.34]]}, {"site": "Ba", "mean": 2.72, "tensor": [[2.7, 0, 0], [0, 2.86, 0.43], [0, 0.43, 2.6]]}, {"site": "Bi", "mean": 4.41, "tensor": [[4.61, 0.09, 0], [-0.09, 4.61, 0], [0, 0, 3.99]]}, {"site": "O", "mean": -2.26, "tensor": [[-2.13, 0.26, -0.22], [0.15, -2.47, 0.49], [-0.25, 0.53, -2.19]]}], "infrared_active_frequencies_cm-1": [77, 77, 98, 113, 127, 148, 166, 195, 242, 253, 265, 267, 302, 324, 450, 456, 483], "permittivity_that_each_adds": [0.21, 0.36, 0.42, 0.79, 1.49, 2.83, 0.01, 0.02, 0.0, 0.86, 0.99, 1.39, 0.65, 0.47, 0.03, 0.31, 0.41], "other_optical_frequencies_cm-1": [84, 88, 90, 97, 110, 117, 134, 137, 141, 165, 176, 180, 190, 238, 252, 315, 316, 334, 355, 361, 442, 487, 489, 552, 555], "highest_polar_longitudinal_frequency_cm-1": 552}, "ground_state": {"method": "r²SCAN", "program": "dft", "energy_above_hull_meV_per_atom": 0, "magnetic_order": "none"}, "notes_on_the_results": {"notes": ["Of the 11.2 that the ions add to the mean permittivity, 2.83 comes from the vibration at 148 cm⁻¹ (kinetic energy 56% Ba, 22% O and 14% Bi), 1.49 from that at 127 cm⁻¹ (57% Bi, 21% Ba and 17% O) and 1.39 from that at 267 cm⁻¹ (87% O and 11% Bi). The lowest vibration that adds 0.1 or more is at 77 cm⁻¹ (94% Ba), and adds 0.21. The polar vibrations' mean frequency, weighted by what each adds and taken over inverse squares, is 152 cm⁻¹.", "The lowest optical vibration's kinetic energy is 94% Ba, and the highest one's 100% O.", "The structure's symmetry forbids piezoelectricity."]}, "run_times": {"this_property": ["r²SCAN DFPT Γ-point phonons, permittivity and Born charges with their ground state (22 atoms, 54 k-points, further k-points of its own for the field's response): 69 s on 16 vCPUs (AMD EPYC)."]}}